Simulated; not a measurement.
{"formula": "Cs2HfI6", "space_group": "Fm-3m", "property": "Seebeck coefficient against doping and temperature", "of": {"carriers": "electrons"}, "method": {"name": "Boltzmann equation at a constant relaxation time, on r²SCAN's bands with spin–orbit coupling and without rVV10", "program": "The DFT code and BoltzTraP2 26.3.1", "known_error": "In our only tests with gaps over 1 eV in r²SCAN, on three oxides and TiCoSb, whose gaps reach 2.2 eV, it fell short of all 14 measured coefficients, typically by a third."}, "notes": ["BoltzTraP2 interpolated the bands from 46 k-points that symmetry leaves distinct, and misses further points near the edges by about 1 meV.", "Each mass is that of one parabolic band with as many electrons and the same conductivity or Seebeck coefficient.", "While one sign of carrier conducts, the coefficient depends on how the relaxation time changes with energy, and not on its length. The second set of values has scattering in proportion to the density of states, which in doped crystals missed measurements by more, nearly always falling short, and sometimes had the wrong sign.", "The highest power factor is sought among the dopings of 10¹⁷ to 10²¹ per cm³ that give the coefficient the carriers' own sign, and leave the Fermi level within 0.5 eV of the gap.", "Doping only moves the Fermi level in the static crystal's bands, which is crude at 10²¹ per cm³. Phonon drag and polarons are left out, and whether the crystal can be so doped or so heated isn't calculated.", "The remaining notes are on the crystal's structure and ground state.", "The gap of a halide in r²SCAN+rVV10 is typically 25 to 35% too narrow, by our tests.", "With spin–orbit coupling a gap in r²SCAN+rVV10 is usually too narrow, so it needn't be nearer the real one than the gap without."], "values": {"net_doping_per_cm3": [1e+18, 1e+19, 1e+20, 1e+21], "seebeck_coefficient_microvolt_per_K": {"300 K": [-677, -479, -283, -95], "600 K": [-733, -534, -336, -136], "900 K": [-759, -560, -362, -160]}, "seebeck_coefficient_with_scattering_by_density_of_states_microvolt_per_K": {"300 K": [-607, -410, -225, -70], "600 K": [-698, -499, -302, -112], "900 K": [-738, -539, -341, -146]}, "conductivity_over_relaxation_time_1e18_per_ohm_m_s": {"300 K": [0.017, 0.17, 1.7, 15], "600 K": [0.013, 0.13, 1.3, 11], "900 K": [0.01, 0.1, 0.99, 8.7]}, "fermi_level_above_the_conduction_band_bottom_eV": {"300 K": [-0.13, -0.08, -0.01, 0.08], "600 K": [-0.33, -0.21, -0.09, 0.05], "900 K": [-0.55, -0.37, -0.19, 0.01]}, "conductivity_mass_in_electron_masses": {"300 K": [1.6, 1.6, 1.6, 1.9], "600 K": [2.1, 2.1, 2.2, 2.5], "900 K": [2.8, 2.8, 2.8, 3.2]}, "seebeck_mass_in_electron_masses": {"300 K": [4.1, 4.1, 4.1, 3.4], "600 K": [3.2, 3.2, 3.1, 2.7], "900 K": [2.6, 2.6, 2.6, 2.2]}, "highest_power_factor_over_relaxation_time_1e10_W_per_m_K2_s": {"300 K": 19, "600 K": 24, "900 K": 23}, "doping_at_that_power_factor_per_cm3": {"300 K": 4e+20, "600 K": 5e+20, "900 K": 7e+20}, "seebeck_coefficient_at_that_power_factor_microvolt_per_K": {"300 K": -172, "600 K": -190, "900 K": -198}, "gap_of_these_bands_eV": 2.2}, "structure": {"cell": {"a": 11.579}, "sites": [["Cs", "8c", 0.25, 0.25, 0.25], ["Hf", "4a", 0, 0, 0], ["I", "24e", 0.2456, 0, 0]], "relaxed_in": "r²SCAN+rVV10", "starting_structure": "a measured one from the Crystallography Open Database"}, "ground_state": {"method": "r²SCAN+rVV10", "program": "dft", "energy_above_hull_meV_per_atom": 0, "magnetic_order": "none"}, "notes_on_the_results": {"notes": ["The bands have a gap of 2.20 eV, against a gap of 2.43 eV without spin–orbit coupling.", "Within 0.3 eV of their bottom, the conduction bands have minima at Γ (one valley, shared by 2 bands) and at Γ (one valley, 0.27 eV higher)."]}, "run_times": {"this_property": ["r²SCAN single point, 2 runs (9 atoms): 8 s (3×3×3 k-mesh) and 10 s (5×5×5 k-mesh) on 4 vCPUs (AMD EPYC).", "r²SCAN single point with band energies, 2 runs (9 atoms, 3×3×3 k-mesh): 11 s (bands at 22 k-points) and 11 s (bands at 15 k-points) on 4 vCPUs (AMD EPYC).", "r²SCAN+SOC single point with band energies, 2 runs (9 atoms, 3×3×3 k-mesh): 11 s (bands at 10 k-points) and 35 s (bands at 53 k-points) on 16 vCPUs (AMD EPYC).", "r²SCAN+SOC single point with band energies (9 atoms, 3×3×3 k-mesh, bands at 7 k-points): 17 s on 4 vCPUs (AMD EPYC).", "BoltzTraP2, band interpolation and Boltzmann transport (9 atoms, 11 bands, 46 irreducible k-points): 5 s on 4 vCPUs (AMD EPYC).", "BoltzTraP2, band interpolation and search for valleys (9 atoms, 11 bands, 46 irreducible k-points): 2 s on 4 vCPUs (AMD EPYC).", "Together these used 17 vCPU-minutes."]}}